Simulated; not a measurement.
{"formula": "MnAl2I8", "space_group": "C2/m", "property": "refractive index and optical absorption", "method": {"name": "r²SCAN+U+rVV10 by independent particles, moved to HSE06's gap, without excitons, local fields, phonons or spin–orbit coupling", "program": "dft", "known_error": "We have no test on magnets, and in our tests on 54 other crystals with direct gaps over 1.2 eV, it missed the refractive index measured below the gap by 3% on average."}, "notes": ["In a magnet one shift for all transitions is crude, and those within an ion's own shell, which colour many such crystals, are missing. Local fields would lower the index and the absorption most for light polarised perpendicular to its chains. If p, d or f levels of I form a band edge, spin–orbit coupling mixes them, which can brighten a weak or forbidden transition, though not one that parity forbids, and can shrink the spread between polarisations.", "Spin–orbit coupling, which is left out, narrows the band gap by an estimated 0.19 eV, and may move the onsets by as much.", "The onsets share the error of HSE06's gap. We have no test on such magnets, and in our tests on 44 magnetic insulators of 3d metals HSE06 missed the measured gap by 0.7 eV on average.", "The remaining notes are on the crystal's structure and ground state.", "In our tests on five chlorides and bromides, the gap in r²SCAN with a U was up to 1.5 eV too narrow.", "With spin–orbit coupling a gap in r²SCAN+U+rVV10 is usually too narrow, so it needn't be nearer the real one than the gap without.", "r²SCAN+U+rVV10 can choose the wrong magnetic order, or give one to a crystal that really has none."], "caution": "The crystal's structure or ground state is in some doubt; see the notes after the results.", "structure": {"cell": {"a": 14.511, "b": 8.704, "c": 6.842, "beta": 91.95}, "sites": [["Mn", "2a", 0, 0, 0], ["Al", "4i", 0.1741, 0, 0.6213], ["I", "4i", 0.1736, 0, 0.2477], ["I", "4i", 0.3393, 0, 0.7378], ["I", "8j", 0.084, 0.2301, 0.757]], "relaxed_in": "r²SCAN+U+rVV10 (U = 1.7 eV on Mn)", "starting_structure": "a calculated one from the Open Quantum Materials Database"}, "values": {"refractive_index_at_long_wavelengths": 2.04, "electronic_permittivity": 4.15, "refractive_index_at_589_nm": 2.11, "refractive_index_at_589_nm_by_polarisation": {"along b": 2.06, "at 18° from a": 2.12, "at 16° from c": 2.14}, "birefringence_at_long_wavelengths": 0.074, "birefringence_at_589_nm": 0.088, "abbe_number": 20, "onset_of_direct_absorption_at_1_per_μm_eV": 3.86, "onset_above_band_gap_eV": 0.24, "onset_of_direct_absorption_at_10_per_μm_eV": 4.45, "direct_absorption_at_589_nm_per_μm": 0, "efficiency_of_an_ideal_solar_cell_0.5_μm_thick_by_direct_absorption_percent": 0.2}, "ground_state": {"method": "r²SCAN+U+rVV10", "program": "dft", "energy_above_hull_meV_per_atom": 0, "magnetic_order": "antiferromagnetic"}, "notes_on_the_results": {"notes": ["Every transition is moved up by 0.53 eV, which makes the least direct gap 3.68 eV, as in HSE06. The band gap in HSE06 is 3.62 eV, and without phonons nothing is absorbed between the two.", "The transition across r²SCAN+U+rVV10's least direct gap is forbidden or nearly so: its Kane energy 2|p|²/m is under 0.01 eV. The first transition at that point whose mean Kane energy is 1 eV or more lies 0.80 eV higher.", "Some polarisation reaches 1 per μm at 3.80 eV, and at 3.93 eV all of them do, a spread of 0.13 eV. The first polarisation lies along b and the last at 10° from a, 90° apart.", "Up to 11 eV, the mean ε₂, smoothed by 0.1 eV, has a peak of 7.3 at 7.8 eV.", "The remaining notes are on the crystal's structure and ground state.", "The crystal's relaxation moved far from the starting structure.", "The ground state's band edges weren't searched for again with spin–orbit coupling, so its gap with that may be too wide."]}, "run_times": {"this_property": ["HSE06 single point with band energies (22 atoms, 12 k-points, bands at 4 k-points, spin-polarised): 1.9 min on 32 vCPUs (Intel Xeon).", "r²SCAN+U+rVV10 single point with independent-particle optics (22 atoms, 45 k-points, 311 bands, k·p interpolation between the k-points, spin-polarised): 5.4 min on 16 vCPUs (Intel Xeon).", "r²SCAN+U+rVV10 single point with independent-particle optics (22 atoms, 45 k-points, 1 k-point for the optics, 66 empty bands, spin-polarised): 1.9 min on 16 vCPUs (Intel Xeon).", "Together these used 3.0 vCPU-hours."]}}